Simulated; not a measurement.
{"material": "amorphous Ge₈₄Pb₁₆ oxide", "nominal_atomic_percent": {"Ge": 29.58, "O": 64.79, "Pb": 5.63}, "how_its_cells_were_made": "The learned potential PET-MAD-S 1.6 cooled 6 melts of about 100 atoms (starting temperature 3100 to 3700 K) at 69 to 80 K/ps, with its pressure corrected to DFT's, to 45% of their starting temperature, and then to 300 K in a few ps. VASP, in r²SCAN+rVV10 without spin, then relaxed each glass's atoms and volume at 0 K. Springs kept the hot anions from pairing. So fast a quench leaves more disorder than a real glass has, and the composition may really crystallise or unmix.", "cells": 6, "density": {"method": "The volume that VASP's r²SCAN+rVV10 gave after the learned potential's quench.", "known_error": "It was 4% from the measured density (root mean square) in 45 oxide glasses and dense films.", "g_per_cm3": 4.7}, "thermal_conductivity": {"method": "Calculated by the harmonic theory of Allen and Feldman, in r²SCAN+rVV10 without spin, by our plane-wave PAW DFT code. That relaxed each cell's atoms again at its volume, to 0.003 eV/Å, and found its force constants by perturbation theory, at 500 eV and Γ. They were interpolated to 4×4×4 wavevectors, with the long-ranged forces of the Born charges. A mode's diffusivity sums its couplings to the others by the heat flux, and we gave that sum's delta function a Gaussian's standard deviation of 0.99 to 1.1 meV, which is four spacings of the lower half of the modes. The modes have Bose–Einstein statistics, and the structure is frozen at every temperature. Anharmonicity, the long free paths of sound waves, any electrons' heat and a film's interfaces are left out.", "known_error": "It usually reads low, and it failed its check on films. For about 55 bulk oxide glasses at room temperature, it gave a median 0.8 of the measured value, and 0.65 to 1.1 for eight in ten. About a quarter of those were measured as diffusivities, which we multiplied by our own heat capacities. For 19 oxide and nitride films the median was 0.8 too, but that range was 0.5 to 1.6, and it predicted the changes between one laboratory's films no better than assuming none. In–Zn and In–Ga–Zn oxides read 0.45 to 0.75, and no oxide of Hf or Zr could be checked. Other temperatures are nearly unchecked, and the cold values can be much lower still, as Si₃N₄'s was at 100 K.", "numerical_tests": "In tests on three to fourteen oxide cells each, other k-points, a higher cutoff or HSE06 moved the value at 300 K by under 2%. Twice the atoms moved Al₂O₃'s by 2%, and SiO₂'s by −1 ± 8%. VASP's force constants, with our own sum, agreed within 3% in two cells.", "cautions": ["Some of these results are doubtful; see the notes after them."], "at_300_k_w_per_m_k": 0.518, "its_standard_error_over_the_cells": 0.02, "by_cell_at_300_k_w_per_m_k": {"1": 0.534, "2": 0.584, "3": 0.476, "4": 0.517, "5": 0.48, "6": 0.515}, "thermal_diffusivity_at_300_k_mm2_per_s": 0.266, "by_temperature_w_per_m_k": {"100 K": 0.323, "150 K": 0.406, "200 K": 0.457, "250 K": 0.492, "300 K": 0.518, "400 K": 0.551, "500 K": 0.572, "600 K": 0.584}, "notes_on_the_results": {"cautions": ["In cell 1, some interpolated modes away from Γ are imaginary, and are left out."]}}, "minimum_thermal_conductivity": {"method": "Cahill and Pohl's formula, for comparison, with the speeds of sound from Voigt's averages of VASP's r²SCAN+rVV10 elastic constants. For those a learned potential proposed how the ions follow a strain.", "known_error": "For about 75 oxides and nitrides, the value at 300 K was a median 1.0 times the measured one, and 0.7 to 1.6 for eight in ten. Such cells' Young's moduli average about a fifth under the measured ones, so the speeds are probably a tenth low.", "longitudinal_and_transverse_speeds_km_per_s": [3.43, 1.96], "at_300_k_w_per_m_k": 0.63, "at_high_temperature_w_per_m_k": 0.66}, "thermodynamics": {"method": "Our harmonic sums over the same r²SCAN+rVV10 modes of our DFT code, at constant volume.", "known_error": "They weren't checked against measurements. They leave out anharmonicity, expansion, the glass transition and the configurational entropy.", "heat_capacity_j_per_g_k": {"100 K": 0.193, "150 K": 0.27, "200 K": 0.329, "250 K": 0.377, "300 K": 0.413, "400 K": 0.465, "500 K": 0.496, "600 K": 0.517}, "vibrational_entropy_at_300_k_j_per_k_and_mole_of_atoms": 21.2, "zero_point_energy_mev_per_atom": 74.4}, "vibrations": {"method": "Our sums over the same harmonic r²SCAN+rVV10 modes and Allen–Feldman diffusivities of our DFT code, with the cells pooled. A participation ratio is 1 where all atoms share a mode's energy equally.", "known_error": "They weren't checked against measurements. In four cells of various glasses, VASP's wavenumbers agreed within about 5 cm⁻¹ (root mean square). So small a cell describes the lowest band poorly, and overstates a localised mode's participation ratio.", "columns": ["per cent of the modes", "their mean diffusivity in mm²/s", "per cent of the conductivity at 300 K", "their mean participation ratio at Γ", "per cent of the infrared intensity at Γ, by the Born charges of every cell"], "by_wavenumber_per_cm": {"0 to 100": [13.6, 0.444, 31.3, 0.25, 1.0], "100 to 200": [17.0, 0.347, 29.6, 0.43, 3.0], "200 to 300": [17.3, 0.267, 21.4, 0.41, 9.0], "300 to 400": [10.8, 0.175, 7.9, 0.33, 9.5], "400 to 500": [6.5, 0.092, 2.1, 0.16, 6.8], "500 to 600": [10.6, 0.098, 3.1, 0.17, 12.2], "600 to 700": [3.2, 0.063, 0.5, 0.07, 5.0], "700 to 800": [6.2, 0.09, 1.0, 0.1, 22.2], "800 to 900": [8.9, 0.169, 2.3, 0.17, 23.6], "900 to 1000": [5.5, 0.105, 0.7, 0.1, 6.8], "1000 to 1100": [0.4, 0.027, 0.0, 0.02, 1.0]}}, "dielectric_response": {"method": "Perturbation theory in r²SCAN+rVV10 by our DFT code, on a shifted 2×2×2 mesh, with the ions' part from the harmonic modes at Γ. One soft mode can dominate that part in a cell, so these are medians over every cell.", "known_error": "These weren't themselves checked against measurements. In 356 oxide cells both constants were a median 2% above those of a method in VASP, whose static constant erred by about 25% against measured oxides. That one was 1.6 to 1.8 times too high for five of nine films with much La or Zr, and only 0.4 to 0.6 of the four highest measured constants, those of Nb₂O₅, SrTa₂O₆, LaLuO₃ and a bismuth borate.", "electronic_dielectric_constant": 3.13, "static_dielectric_constant": 8.65, "mean_born_charges_e": {"Ge": 3.39, "O": -1.8, "Pb": 2.83}}, "run_times": ["r²SCAN+rVV10 relaxation, perturbation theory with a field and Allen–Feldman sums in our DFT code, 6 runs (99 to 102 atoms): 676 to 907 s each on 16 vCPUs (AMD EPYC)."]}